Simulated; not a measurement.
{"formula": "BaP6N12H4", "space_group": "Fmm2", "property": "spin–orbit splittings at the band edges", "method": {"name": "r²SCAN with spin–orbit coupling", "program": "dft", "known_error": "In our tests on 11 semiconductors with no atom heavier than tellurium, r²SCAN's split-off energies were typically 5% under the measured ones (in Carrier and Wei, arXiv:cond-mat/0403409), while its gaps are usually too narrow, and its spin splittings have had only one test against measurement (Sakano et al., arXiv:1205.3005)."}, "notes": ["The bands, and so the gap, were made self-consistent with spin–orbit coupling, with no atom moved.", "Coordinates of k are in the reciprocal axes of the conventional cell.", "The remaining notes are on the crystal's structure and ground state.", "The gap in r²SCAN is typically 20 to 30% too narrow, by our tests."], "structure": {"cell": {"a": 8.791, "b": 23.537, "c": 4.986}, "sites": [["Ba", "4a", 0, 0, 0.0004], ["P", "8c", 0, 0.2155, 0.4402], ["P", "16e", 0.163, 0.1019, 0.4876], ["N", "8c", 0, 0.0763, 0.5645], ["N", "8c", 0, 0.2293, 0.1239], ["N", "16e", 0.1469, 0.1735, 0.5135], ["N", "16e", 0.2052, 0.0824, 0.1876], ["H", "16e", 0.25, 0.1933, 0.0077]], "relaxed_in": "r²SCAN", "starting_structure": "a guess, made by putting other elements into another crystal's structure, and relaxing or resizing it with learned potentials"}, "values": {"r²SCAN_gap_without_the_coupling_eV": 4.86, "r²SCAN_gap_with_the_coupling_eV": 4.86, "valence_top_at": "zone-boundary point k = (0, 1, 0)", "conduction_bottom_at": "zone-boundary point k = (0, 1, 0)", "valence_spin_splitting_meV": 0, "valence_spin_splitting_coefficient_α_eV_Å": "under 0.05", "conduction_spin_splitting_meV": 0, "conduction_spin_splitting_coefficient_α_eV_Å": "under 0.05"}, "ground_state": {"method": "r²SCAN", "program": "dft", "energy_above_hull_meV_per_atom": 0, "magnetic_order": "none"}, "notes_on_the_results": {"notes": ["Without the coupling, neither edge is a threefold level that lies clear of the other bands, so no split-off energy is given.", "Spins at the valence edge: the band's two branches lie within 1 meV of each other. Near the zone-boundary point k = (0, 1, 0) they have no splitting that is linear in k, or one with a coefficient under 0.05 eV Å. The fit gives about 0.009, which is too small to be resolved here.", "Spins at the conduction edge: the band's two branches lie within 1 meV of each other. Near the zone-boundary point k = (0, 1, 0) they have no splitting that is linear in k, or one with a coefficient under 0.05 eV Å. The fit gives about 0.011, which is too small to be resolved here."]}, "run_times": {"this_property": ["r²SCAN+SOC single point with band energies (23 atoms, 36 k-points, with a search for the band edges over many further k-points): 90 s on 16 vCPUs (Intel Xeon)."]}}